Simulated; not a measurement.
{"formula": "Sr3V2O8", "space_group": "R-3m", "property": "spin–orbit splittings at the band edges", "method": {"name": "r²SCAN with spin–orbit coupling", "program": "dft", "known_error": "In our tests on 11 semiconductors with no atom heavier than tellurium, r²SCAN's split-off energies were typically 5% under the measured ones (in Carrier and Wei, arXiv:cond-mat/0403409), while its gaps are usually too narrow, and its spin splittings have had only one test against measurement (Sakano et al., arXiv:1205.3005)."}, "notes": ["The bands, and so the gap, were made self-consistent with spin–orbit coupling, with no atom moved.", "The crystal has an inversion, which with time reversal keeps every level twofold, so no band's spins are split.", "Coordinates of k are in the reciprocal axes of the conventional cell.", "The remaining notes are on the crystal's structure and ground state.", "In our tests on thirteen oxides of pentavalent V, the gap in r²SCAN was from 13% narrower than the measured one to 30% wider, and more often wider."], "structure": {"cell": {"a": 5.609, "c": 20.119}, "sites": [["Sr", "3a", 0, 0, 0], ["Sr", "6c", 0, 0, 0.202], ["V", "6c", 0, 0, 0.4061], ["O", "6c", 0, 0, 0.3219], ["O", "18h", 0.1659, 0.8341, 0.5652]], "relaxed_in": "r²SCAN", "starting_structure": "a calculated one from the Open Quantum Materials Database"}, "values": {"r²SCAN_gap_without_the_coupling_eV": 4.1, "r²SCAN_gap_with_the_coupling_eV": 4.09, "valence_top_at": "zone-boundary point k = (0, 0, 1.5)", "conduction_bottom_at": "zone-boundary point k = (0.5, 0, 0.5)", "valence_spin_splitting_meV": 0, "valence_spin_splitting_coefficient_α_eV_Å": 0, "conduction_spin_splitting_meV": 0, "conduction_spin_splitting_coefficient_α_eV_Å": 0}, "measured": ["Measured: band gap 3.75 eV (powder, UV-vis diffuse reflectance).", "Measured: band gap 3.45 eV (powder, 295 K, UV-visible diffuse reflectance)."], "ground_state": {"method": "r²SCAN", "program": "dft", "energy_above_hull_meV_per_atom": 0, "magnetic_order": "none"}, "notes_on_the_results": {"notes": ["Without the coupling, neither edge is a threefold level that lies clear of the other bands, so no split-off energy is given.", "The remaining notes are on the crystal's structure and ground state.", "The crystal's relaxation began in space group C2 with 13 atoms in the primitive cell, and ended within 0.03 Å of the higher symmetry of space group R-3m."]}, "run_times": {"this_property": ["r²SCAN+SOC single point with band energies (13 atoms, 48 k-points, with a search for the band edges over many further k-points): 2.3 min on 16 vCPUs (AMD EPYC)."]}}